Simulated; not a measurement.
{"fragment": "SiHOC(CH3)(CHC(CH3)(O))", "formula": "SiC5H8O2", "face": "Mo(110)", "about": "Part of a network of reactions for the thermal atomic layer deposition of Mo on itself. The slab was cut from the crystal at rev-vdW-DF2's lattice (a = 3.149 Å), and is 6.7 Å thick, with its lowest 50% of atoms held. In rev-vdW-DF2's tests of this slab with Cl, CO and an adatom, a finer k-mesh than the energies' moved an energy of adsorption by up to 0.03 eV (1.5%), a wider cell (where the site was the same) by 0.02 eV (0.8%), and more held layers by 0.02 eV (0.9%), where the percentages are of those energies' mean size. ", "method": "Plane-wave PAW DFT. rev-vdW-DF2 made the structures and vibrations, from starts that learned potentials proposed, and r²SCAN+rVV10, optB88-vdW and RPBE are single points on those structures. optB88-vdW is close kin to rev-vdW-DF2, so their agreement shows little, and RPBE has no dispersion, so it binds large fragments too weakly. A star marks what is adsorbed. Each fragment is alone in its cell on a clean face, where a film that grows is crowded and rough. Energies are electronic, with no zero-point energy unless they say so. The slab is Mo64, with its lowest 32 atoms held, in a cell of 1.12 nm² by 25 Å, with a dipole correction. Its k-mesh is 2×2 shifted for structures and 3×3 for energies, which are extrapolated from a Gaussian smearing of 0.2 eV. Each energy had a search for lower electronic states. rev-vdW-DF2's also tested for a magnet, and the other methods have spin only where it found one. Free molecules and solids were relaxed in rev-vdW-DF2 too, in cells and meshes of their own, and each method has one cutoff for them and the slab. Atoms count as bonded within 1.22 times the sum of their covalent radii plus 0.1 Å, and hollows of different stacking aren't told apart. Wavenumbers are with the slab held still, so by the reduced mass the stretch of a bond to one of its atoms is too low, by up to about half where that atom is much the lighter.", "search": "The learned potential PET-MAD relaxed 112 starts, which were made by docking it at random sites. It then tried 96 changes to the lowest. Another learned potential relaxed 144 more starts. DFT relaxed 5 of the proposed structures.", "known_errors": ["Against 9 binding energies of H, O and small molecules on Ru, Rh and Ir, derived from measurements, the mean absolute error was 0.33 eV (29% of the mean size) in rev-vdW-DF2, 0.49 (43%) in r²SCAN+rVV10, 0.33 (29%) in optB88-vdW and 0.29 (25%) in RPBE. In rev-vdW-DF2, all of them were too strong. RPBE's error is mostly that of NH₃ and two alkanes, which it binds too weakly or not at all. In rev-vdW-DF2, 7 differences between them of over 0.2 eV (0.61 on average) were 25% off, and 100% had the right sign. So rev-vdW-DF2 missed our pass mark (0.2 eV and 25%, with differences under 50% off and 85% right in sign). Trends between faces are barely tested. No measured case had a halogen, a precursor or a large ligand, or was on Mo or a compound.", "A random 75 early fragments were searched again, about three times as hard and from another seed. In rev-vdW-DF2 that found a state over 0.1 eV lower (3% of a mean formation energy) in 6 of them, by at most 0.8 eV. The larger ones among them had had about 50 to 65 starts on PET-MAD, where later ones have 112."], "first_starts_that_became_something_else_on_PET-MAD": {"acac* + SiH*": 17, "cyclo[C(CH3)(CHC(CH3)(O))OSiH]*": 15, "SiOC(CH3)(CHC(CH3)(O))* + H*": 12, "acac* + H* + Si*": 6, "others": 8}, "formation_energy_eV": {"reaction": "5 CH4(g) + 2 H2O(g) + SiH4(g) → SiHOC(CH3)(CHC(CH3)(O))* + 10 H2(g)", "rev-vdW-DF2": 1.51, "r²SCAN+rVV10": 1.87, "optB88-vdW": 1.5, "RPBE": 4.55, "range": "3.05 eV, 129% of their mean size (0.37 eV without RPBE)", "signs": "agree"}, "in_rev-vdW-DF2": {"bonded": "C to 1 Mo (×2); O to 2 Mo (×2); C to 2 Mo; Si to 4 Mo", "bonds_to_the_slab_Å": {"C5–Mo(s)": [2.22], "O6–Mo(s)": [2.11, 2.18], "C7–Mo(s)": [2.44, 2.53], "C9–Mo(s)": [2.24], "O14–Mo(s)": [2.19, 2.22], "Si15–Mo(s)": [2.46, 2.64, 2.69, 3.17]}, "own_bonds_Å": {"C1–C5": 1.51, "C5–O6": 1.41, "C5–C7": 1.47, "C7–C9": 1.48, "C9–C10": 1.51, "C9–O14": 1.47, "O14–Si15": 1.9, "Si15–H16": 1.5}, "bader_charge_e": -1.67, "bader_charges_e": {"C1": 0.04, "C5": 0.31, "O6": -1.08, "C7": -0.24, "C9": 0.17, "C10": 0.04, "O14": -1.24, "Si15": 0.88}, "work_function_eV": {"clean": 4.84, "with_it": 4.18}, "d_band_centre_of_the_bonded_atoms_when_clean_eV": -0.21, "largest_move_of_a_slab_atom_Å": 0.17, "wavenumbers_cm-1": "98 114 138 143 172 194 207 220 242 256 270 281 322 349 381 402 418 453 490 536 617 679 727 767 841 888 970 995 1009 1035 1103 1160 1200 1346 1349 1350 1403 1417 1425 1427 2074 2889 2904 2943 2973 3013 3023 3037", "poses_and_their_eV_above_it_on_the_structures_mesh": [["C to 2 Mo (×3); O to 3 Mo; O to 2 Mo; Si to 3 Mo", -0.03], ["C to 1 Mo (×2); O to 2 Mo (×2); C to 2 Mo; Si to 4 Mo", 0.0], ["C to 1 Mo (×2); O to 3 Mo; C to 2 Mo; H to 1 Mo; O to 1 Mo; Si to 3 Mo", 0.02]], "structure_Å": "C1 0.00 0.00 3.17; H2 -0.12 -1.07 3.39; H3 1.04 0.17 2.86; H4 -0.17 0.58 4.10; C5 -0.96 0.45 2.11; O6 -0.73 1.77 1.67; C7 -2.35 -0.03 2.15; H8 -2.43 -0.95 2.73; C9 -3.63 0.70 2.09; C10 -4.58 0.53 3.25; H11 -5.55 1.01 3.03; H12 -4.77 -0.54 3.42; H13 -4.16 0.96 4.17; O14 -3.46 2.12 1.75; Si15 -4.00 3.93 1.96; H16 -4.17 3.92 3.46; Mo(s) -1.10 -0.49 0.10; Mo(s) -2.00 2.33 0.08; Mo(s) 0.71 2.17 0.09; Mo(s) -3.82 -0.34 0.11; Mo(s) -4.77 2.24 0.01; Mo(s) -2.85 4.85 -0.01; Mo(s) -5.67 4.75 0.08"}, "run_times": ["a search for a fragment's poses with the learned potential PET-MAD (80 atoms): 444 s on 16 vCPUs (Intel Xeon).", "relaxations with a learned potential, and not DFT (80 atoms): 24 s on one shared H100.", "rev-vdW-DF2 relaxation of a slab, 6 runs (64 to 80 atoms): 29 to 859 s each on 16 vCPUs (AMD EPYC, Intel Xeon).", "rev-vdW-DF2 single point on a slab, with a search for lower electronic states, 4 runs (64 to 80 atoms): 20 to 959 s each on 16 vCPUs (AMD EPYC, Intel Xeon).", "r²SCAN+rVV10 single point on a slab, with a search for lower electronic states, 2 runs (64 to 80 atoms): 166 to 241 s each on 16 vCPUs (AMD EPYC).", "optB88-vdW single point on a slab, with a search for lower electronic states, 2 runs (64 to 80 atoms): 41 to 212 s each on 16 vCPUs (AMD EPYC, Intel Xeon).", "RPBE single point on a slab, with a search for lower electronic states, 2 runs (64 to 80 atoms): 44 to 45 s each on 16 vCPUs (AMD EPYC).", "rev-vdW-DF2 force constants of an adsorbate by finite differences in the DFT code, 3 runs (80 atoms): 414 to 1,292 s each on 16 vCPUs (AMD EPYC, Intel Xeon)."]}